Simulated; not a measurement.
{"formula": "Cs2KYBr6", "space_group": "P2_1/c", "property": "Bader charges", "method": {"name": "r²SCAN+rVV10, with Bader's analysis of the density", "program": "our DFT code", "known_error": "In our tests on over 100 crystals, our DFT code's and VASP's mean charges of an element differed by 0.01 e in the median, and by about 0.3 e at most, in perchlorates, where our DFT code's match a calculation with all the electrons."}, "notes": ["A Bader charge is not an oxidation state: in a salt it's usually smaller, and in an alloy it also counts how the atoms share the space.", "Our own script averages the atoms' charges, and gives any maximum of the density on a bond between two like atoms of a non-metal or metalloid to those atoms.", "The remaining notes are on the crystal's structure and ground state.", "The gap of a halide in r²SCAN+rVV10 is typically 25 to 35% too narrow, by our tests."], "structure": {"cell": {"a": 7.962, "b": 8.353, "c": 14.147, "beta": 124.52}, "sites": [["Cs", "4e", 0.271, 0.0617, 0.7512], ["K", "2a", 0, 0, 0], ["Y", "2d", 0.5, 0, 0.5], ["Br", "4e", 0.2001, 0.0076, 0.2653], ["Br", "4e", 0.2444, 0.6823, 0.0333], ["Br", "4e", 0.3509, 0.2181, 0.0323]], "relaxed_in": "r²SCAN+rVV10", "starting_structure": "a calculated one from the Alexandria database"}, "values": {"mean_charges_e": {"Cs": 0.86, "K": 0.83, "Y": 2.1, "Br": -0.78}, "mean_basin_volumes_Å3": {"Cs": 40.8, "K": 20.5, "Y": 14.6, "Br": 44.2}}, "ground_state": {"method": "r²SCAN+rVV10", "program": "our DFT code", "energy_above_hull_meV_per_atom": 10, "magnetic_order": "none"}, "run_times": {"this_property": ["Our DFT code, r²SCAN+rVV10 single point with Bader charges (20 atoms, 60 k-points): 24 s on 16 vCPUs (Intel Xeon)."]}}